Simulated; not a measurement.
{"formula": "Ba2ScSb2", "space_group": "Ibam", "property": "relaxed structure and formation energy", "method": {"name": "r²SCAN+rVV10", "program": "dft"}, "notes": ["A learned potential took the relaxation's first steps, and DFT finished it. No distortion of lower symmetry was looked for, except any that an order of spins or orbitals brings, so the crystal may be unstable against one.", "The values with spin–orbit coupling rest on a further run, with no atom moved and the spins started along c. All the others leave it out.", "The hull is built from a list of measured and predicted phases of these elements, in the same method. Most of those were relaxed by a learned potential and then loosely by DFT, which in a few left the potential's cell as it was.", "In our tests the cohesive energies of 22 transition metals missed by 0.4 eV per atom on average, and a compound carries its elements' errors in proportion.", "The states at the Fermi level are averaged over about 0.1 eV.", "The formation energy is relative to bcc Ba, hcp Sc (ferromagnetic in r²SCAN+rVV10, unlike the real metal; the moments lower that metal by about 40 meV per Sc atom) and rhombohedral Sb.", "Our list of phases has no other structure of this formula, so none was compared.", "r²SCAN+rVV10 can give a metal moments that are too large, or that the real one lacks, and can choose the wrong order."], "structure": {"cell": {"a": 7.591, "b": 14.367, "c": 6.995}, "sites": [["Ba", "8j", 0.1796, 0.355, 0], ["Sc", "4a", 0, 0, 0.25], ["Sb", "8j", 0.2176, 0.1116, 0]], "relaxed_in": "r²SCAN+rVV10", "before_relaxation": {"source": "a calculated one from the Alexandria database", "space_group": "Ibam", "cell": {"a": 7.639, "b": 14.469, "c": 7.067}, "sites": [["Ba", "8j", 0.18, 0.3545, 0], ["Sc", "4a", 0, 0, 0.25], ["Sb", "8j", 0.2167, 0.1103, 0]]}}, "values": {"formation_energy_eV_per_atom": -1.17, "energy_above_hull_meV_per_atom": 40, "cohesive_energy_eV_per_atom": 4.02, "band_gap_eV": 0.0, "states_at_fermi_level_per_eV_per_atom": 0.29, "unenhanced_sommerfeld_coefficient_mJ_per_K2_per_mol_of_atoms": 0.69, "density_g_per_cm3": 4.9, "volume_Å3_per_atom": 38.14, "magnetic_order": "antiferromagnetic", "kind_of_order_is_decided_in_this_method": true, "net_moment_μB_per_formula_unit": 0.0, "formation_energy_with_spin_orbit_eV_per_atom": -1.171, "band_gap_with_spin_orbit_eV": 0.0, "states_at_fermi_level_with_spin_orbit_per_eV_per_atom": 0.29, "dimensions_of_bonding": 3, "is_polar": false, "nearest_neighbours_Å": {"Sc–Sb": 2.89, "Ba–Sb": 3.51}, "neighbours": {"Ba": "6 Sb at 3.51 to 4.11 Å and 2 Sc at 3.65 Å", "Sc": "4 Sb at 2.89 Å, 2 Sc at 3.50 Å and 4 Ba at 3.65 Å", "Sb": "2 Sc at 2.89 Å (74° apart) and 6 Ba at 3.51 to 4.11 Å"}, "lowest_mixture_of_other_formulas": [{"formula": "Ba3Sb2", "space_group": "Pnma", "share_of_atoms": 0.5, "formation_energy_eV_per_atom": -1.299, "structure_is_from": "our own calculations"}, {"formula": "Sc5Sb3", "space_group": "Pnma", "share_of_atoms": 0.267, "formation_energy_eV_per_atom": -0.991, "structure_is_from": "the Materials Project"}, {"formula": "Ba3ScSb3", "space_group": "P2_1/c", "share_of_atoms": 0.233, "formation_energy_eV_per_atom": -1.267, "structure_is_from": "Alexandria"}], "energy_above_that_mixture_meV_per_atom": 40}, "notes_on_the_results": {"notes": ["It has no gap, as the valence and conduction bands overlap, by at least 0.32 eV.", "With spin–orbit coupling it has no gap, as the valence and conduction bands overlap by at least 0.31 eV. Without it there is none, as they overlap by at least 0.32 eV. The two overlaps come from different k-points, so a change in them needn't all be the coupling's."], "on_the_method": {"known_error": "On compounds with a large volume per atom in our tests, it missed measured formation enthalpies by 0.06 eV per atom and volumes by 1.7% on average. Its competing phases and elements may have used any of our builds. Put on one zero, their energies agreed within 0.13 meV per atom in nine of ten, but about one magnetic run in fifty ended in another state."}}, "run_times": {"relaxation_and_ground_state": ["The learned potential PET-MAD, first guess at the structure, which DFT may not use (10 atoms): 12 s on 4 vCPUs (AMD EPYC).", "r²SCAN+rVV10 single point, 2 runs (10 atoms): 15 s (32 k-points, spin-polarised) and 15 s (128 k-points, light settings) on 4 vCPUs (AMD EPYC).", "r²SCAN+rVV10 single point, 8 runs (spin-polarised, light settings): from 11 s (10 atoms, 128 k-points) to 34 s (40 atoms, 32 k-points) on 16 vCPUs (AMD EPYC), summing to 2.7 min.", "r²SCAN+rVV10 relaxation, 4 runs (spin-polarised): from 23 s (10 atoms, 120 k-points, 6 steps) to 53 s (20 atoms, 128 k-points, 2 steps) on 16 vCPUs (AMD EPYC), summing to 2.0 min.", "r²SCAN+rVV10 single point (10 atoms, 128 k-points, spin-polarised, light settings): 61 s on 16 vCPUs (AMD EPYC).", "r²SCAN+rVV10 single point with band energies, 3 runs (20 atoms, 128 k-points, spin-polarised): from 28 s (bands at 15 k-points) to 1.9 min (bands at 94 k-points) on 16 vCPUs (AMD EPYC), summing to 3.2 min.", "r²SCAN+rVV10 single point with density of states (20 atoms, 24 k-points, 192-point k-mesh for the density of states, spin-polarised): 38 s on 16 vCPUs (AMD EPYC).", "r²SCAN+rVV10+SOC single point with density of states (20 atoms, 24 k-points, 192-point k-mesh for the density of states): 2.4 min on 16 vCPUs (AMD EPYC).", "r²SCAN+rVV10+SOC single point with band energies (20 atoms, 24 k-points, bands at 13 k-points): 51 s on 16 vCPUs (AMD EPYC).", "Together these used 3.5 vCPU-hours."]}}